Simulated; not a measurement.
{"film": "amorphous In–Ga–Zn oxide (In:Ga:Zn = 5:1:6)", "defect": "one N in place of an O", "method": "Plane-wave PAW DFT in our DFT code, at the one k-point (¼, ¼, ¼) and at the film's own fixed lattice. r²SCAN found the structures, with the middle of a smooth cutoff at 330 eV in the searches and then at 540 eV. HSE06, DD-PBE0 and HISS are single points at those structures, at 510 eV. DD-PBE0 has 1/ε∞ = 0.256 of exact exchange, by the film's calculated ε∞, and HISS is a double range-separated hybrid. An even number of electrons was relaxed without spin, and then tested for a lower magnetic state in r²SCAN, but not in the hybrids. \"HSE06, relaxed\" is no single point, but has each structure converged again in HSE06. At each charge DFT relaxed starting structures about the site. Where a first round of those gave a form of the wanted sort, with an even number of electrons, a learned potential proposed more. The lowest form of that sort was taken, which needn't be the lowest in the cell. Where hops were searched, it then settled, step by step, into any lower minimum that it reaches with its charge kept, either over less than 0.2 eV or, if that minimum is no hop away, by a way no higher than its lowest hop. The film wasn't annealed about it. At −1 it's the ion N³⁻ at the chosen O's site, or within 2.5 Å of it. At 0 that N has one hole, and at +1 it's bonded to a neighbouring O, wherever the two then lie. A lone N with two holes, or one that is bonded to several O, wasn't searched. A single hole counts as trapped if two atoms have at least 0.45 of its spin in r²SCAN, by Hirshfeld's moments. r²SCAN tends to spread a hole, and to distort the film too little about it. It may find none where a hybrid would, and the hybrids' single points may bind one too weakly. That, or a missed form, would make the correlation energy U too low. A formation energy has the Fermi level at the same method's conduction edge, counts N from ½N₂ and O from ½O₂ at rest, and has Kumagai and Oba's correction for a charge's images. A level (q/q′) is the Fermi level at which those charges' lowest forms tie. Unless they say otherwise, levels are counted from the same method's conduction edge in the perfect cell, with its atoms at rest, so a positive one is in the band. The valence edge is that cell's highest filled level, and a level under it means that the holes would rather be in the band. Two charges' forms may lie at different places, and what is calculated from both then includes the energy of that move. A site that has no such form, as one that traps nothing, has no value. Two sites that lead to one form count once. Each quantity is over the sites that have it in all the methods shown, if there are at least four, and a method that lacks over a fifth of its sites isn't shown. Any groups are by the metals about the defect's anion, or for a level or a filling about the O that was taken out.", "film's_making": "The film is modelled by 7 cubic, periodic and stoichiometric cells of 162 atoms, with no surface and no hydrogen of their own. A learned potential cooled each from a melt, at 10 K/ps from 1,900 to 700 K, at no pressure. 1 more of this film's cells was dropped for beginning to crystallise. r²SCAN relaxed the cells to zero pressure, though a cube keeps a shear stress of about 1 GPa, and aged them: it put a vacancy (neutral, and +2) or a proton at each O, or a hydride beside each metal atom, relaxed, undid that and relaxed again, and kept any form that was over 0.04 eV lower with no O–O or metal–metal bond. A wider search can still find lower ones. A sputtered or ALD film isn't made so, and its structure may differ.", "known_errors": {"levels": "At 30 sites of ten such defects in three compositions, r²SCAN's search was repeated with up to twice the starts and other random shakes. Of their 55 forms, 51 kept their energy within 0.05 eV. The other four differed by 0.3 to 0.5 eV (20 to 35% of r²SCAN's mean gap), two each way, so a search can miss a lower form. In cells four times as large, relaxed again in r²SCAN at the lower cutoff and with no new search, 55 formation energies moved by 0.13 eV, and 39 levels by 0.12 (root mean squares; both about 9% of that gap). Those of charged added O, of two holes and of two trapped electrons moved by up to 0.5. At the same structures, 16 r²SCAN levels differed in VASP by 0.04 eV, and 47 formation energies by 0.08 (root mean squares; 3 and 6% of that gap). From each method's conduction edge, 27 two-electron levels of added O, and of N, F or Cl in an O's place, lay on average 0.60 eV higher in r²SCAN than in the RPA with G₀W₀'s edge, and 0.42 higher in HSE06 (20 and 14% of G₀W₀'s gap). DD-PBE0's and HISS's differed from the RPA's by 2 and 4% of it (root mean squares)."}, "lab_check": {"levels": "No energy or level of this defect in an amorphous film was compared with a measurement, so those and their trends with composition are unchecked. In crystals, the enthalpies of making Zn₃N₂, GaN and InN from their metals' oxides and N₂, with O₂ given off, were compared with measured ones, at 298 K and with r²SCAN's harmonic modes. HSE06's were 8% too low (0.39 eV for each N; a root mean square), which misses our bar of 0.2 eV, DD-PBE0's 8%, r²SCAN's 6% and HISS's 3%. HSE06's changes between metals were off by 22% of the measured changes, within our bar of 50%. In crystalline ZnO, the (0/−1) level's depth under the conduction edge was compared with a measured optical threshold. HSE06's was 45% too shallow (0.95 eV), which misses our bar of 0.3 eV, r²SCAN's 72%, DD-PBE0's 30% and HISS's 27%, though a threshold can overstate a level's depth. There HSE06 puts most of the neutral form's hole on N, as is observed. The level's change between oxides is unchecked. HSE06's gap of amorphous InGaZnO₄ is 21% under measured ones, and DD-PBE0's and HISS's are 8 to 9% over."}, "density_g/cm³": 6.14, "sites": "14 in 7 cells, each an O that was chosen at random, apart from its cell's others", "of_which_are_in_a_lower_form_of_their_cell,_to_which_the_defect_led,_and_needn't_be_typical": 2, "mean_gap_eV": {"r²SCAN": 1.06, "HSE06": 2.15, "DD-PBE0": 2.9, "HISS": 3.04, "HSE06, relaxed": 2.21}, "sites_with_a_form_from_r²SCAN's_search,_by_charge": {"+1": 14, "0": 14, "−1": 14}, "sites_with_both_even_charges,_by_the_stablest_at_the_conduction_edge": {"r²SCAN": {"−1": 10, "0": 3, "+1": 1}, "HSE06": {"−1": 12, "0": 2}, "DD-PBE0": {"−1": 14}, "HISS": {"−1": 13, "0": 1}, "HSE06, relaxed": {"−1": 14}}, "the level (+1/−1) from the conduction edge, in eV": {"sites": 14, "mean": {"r²SCAN": -0.31, "HSE06": -0.49, "DD-PBE0": -0.82, "HISS": -0.92, "HSE06, relaxed": -0.52}, "standard_deviation": {"r²SCAN": 0.28, "HSE06": 0.31, "DD-PBE0": 0.31, "HISS": 0.35, "HSE06, relaxed": 0.31}, "least": {"r²SCAN": -0.78, "HSE06": -0.99, "DD-PBE0": -1.32, "HISS": -1.45, "HSE06, relaxed": -1.02}, "most": {"r²SCAN": 0.09, "HSE06": 0.01, "DD-PBE0": -0.32, "HISS": -0.33, "HSE06, relaxed": -0.03}}, "the level (+1/0) from the conduction edge, in eV": {"sites": 14, "mean": {"r²SCAN": -0.44, "HSE06": -0.47, "DD-PBE0": -0.81, "HISS": -1.04, "HSE06, relaxed": -0.5}, "standard_deviation": {"r²SCAN": 0.44, "HSE06": 0.45, "DD-PBE0": 0.45, "HISS": 0.49, "HSE06, relaxed": 0.44}, "least": {"r²SCAN": -1.19, "HSE06": -1.2, "DD-PBE0": -1.55, "HISS": -1.92, "HSE06, relaxed": -1.22}, "most": {"r²SCAN": 0.1, "HSE06": 0.1, "DD-PBE0": -0.23, "HISS": -0.32, "HSE06, relaxed": 0.05}}, "the level (0/−1) from the conduction edge, in eV": {"sites": 14, "mean": {"r²SCAN": -0.19, "HSE06": -0.51, "DD-PBE0": -0.83, "HISS": -0.8, "HSE06, relaxed": -0.54}, "standard_deviation": {"r²SCAN": 0.31, "HSE06": 0.36, "DD-PBE0": 0.37, "HISS": 0.45, "HSE06, relaxed": 0.35}, "least": {"r²SCAN": -0.97, "HSE06": -1.43, "DD-PBE0": -1.76, "HISS": -1.86, "HSE06, relaxed": -1.43}, "most": {"r²SCAN": 0.34, "HSE06": 0.04, "DD-PBE0": -0.26, "HISS": 0.04, "HSE06, relaxed": -0.01}}, "the level (+1/−1) over the valence edge, in eV": {"sites": 14, "mean": {"r²SCAN": 0.75, "HSE06": 1.66, "DD-PBE0": 2.08, "HISS": 2.12, "HSE06, relaxed": 1.69}, "standard_deviation": {"r²SCAN": 0.28, "HSE06": 0.31, "DD-PBE0": 0.31, "HISS": 0.36, "HSE06, relaxed": 0.31}, "least": {"r²SCAN": 0.2, "HSE06": 1.09, "DD-PBE0": 1.51, "HISS": 1.53, "HSE06, relaxed": 1.11}, "most": {"r²SCAN": 1.07, "HSE06": 2.05, "DD-PBE0": 2.47, "HISS": 2.59, "HSE06, relaxed": 2.07}}, "the level (+1/0) over the valence edge, in eV": {"sites": 14, "mean": {"r²SCAN": 0.62, "HSE06": 1.68, "DD-PBE0": 2.09, "HISS": 2.0, "HSE06, relaxed": 1.71}, "standard_deviation": {"r²SCAN": 0.42, "HSE06": 0.43, "DD-PBE0": 0.43, "HISS": 0.49, "HSE06, relaxed": 0.43}, "least": {"r²SCAN": -0.08, "HSE06": 1.02, "DD-PBE0": 1.41, "HISS": 1.19, "HSE06, relaxed": 1.03}, "most": {"r²SCAN": 1.23, "HSE06": 2.27, "DD-PBE0": 2.69, "HISS": 2.75, "HSE06, relaxed": 2.29}}, "the level (0/−1) over the valence edge, in eV": {"sites": 14, "mean": {"r²SCAN": 0.87, "HSE06": 1.64, "DD-PBE0": 2.07, "HISS": 2.24, "HSE06, relaxed": 1.67}, "standard_deviation": {"r²SCAN": 0.32, "HSE06": 0.38, "DD-PBE0": 0.39, "HISS": 0.47, "HSE06, relaxed": 0.37}, "least": {"r²SCAN": 0.0, "HSE06": 0.65, "DD-PBE0": 1.06, "HISS": 1.08, "HSE06, relaxed": 0.7}, "most": {"r²SCAN": 1.45, "HSE06": 2.26, "DD-PBE0": 2.7, "HISS": 2.95, "HSE06, relaxed": 2.26}}, "the correlation energy U, which is the second electron's level less the first's, in eV": {"sites": 14, "mean": {"r²SCAN": 0.25, "HSE06": -0.04, "DD-PBE0": -0.02, "HISS": 0.24, "HSE06, relaxed": -0.04}, "standard_deviation": {"r²SCAN": 0.5, "HSE06": 0.52, "DD-PBE0": 0.53, "HISS": 0.62, "HSE06, relaxed": 0.51}, "least": {"r²SCAN": -0.4, "HSE06": -0.88, "DD-PBE0": -0.89, "HISS": -0.89, "HSE06, relaxed": -0.83}, "most": {"r²SCAN": 1.46, "HSE06": 1.24, "DD-PBE0": 1.28, "HISS": 1.69, "HSE06, relaxed": 1.19}}, "the formation energy at charge +1, in eV": {"sites": 14, "mean": {"r²SCAN": 5.01, "HSE06": 5.15, "DD-PBE0": 5.49, "HISS": 5.82, "HSE06, relaxed": 5.17}, "standard_deviation": {"r²SCAN": 0.45, "HSE06": 0.5, "DD-PBE0": 0.5, "HISS": 0.55, "HSE06, relaxed": 0.5}, "least": {"r²SCAN": 4.44, "HSE06": 4.38, "DD-PBE0": 4.72, "HISS": 4.88, "HSE06, relaxed": 4.4}, "most": {"r²SCAN": 5.95, "HSE06": 6.19, "DD-PBE0": 6.54, "HISS": 6.91, "HSE06, relaxed": 6.19}}, "the formation energy at charge 0, in eV": {"sites": 14, "mean": {"r²SCAN": 4.57, "HSE06": 4.68, "DD-PBE0": 4.69, "HISS": 4.78, "HSE06, relaxed": 4.67}, "standard_deviation": {"r²SCAN": 0.17, "HSE06": 0.22, "DD-PBE0": 0.23, "HISS": 0.31, "HSE06, relaxed": 0.21}, "least": {"r²SCAN": 4.31, "HSE06": 4.35, "DD-PBE0": 4.35, "HISS": 4.18, "HSE06, relaxed": 4.35}, "most": {"r²SCAN": 4.79, "HSE06": 5.05, "DD-PBE0": 5.07, "HISS": 5.24, "HSE06, relaxed": 5.01}}, "the formation energy at charge −1, in eV": {"sites": 14, "mean": {"r²SCAN": 4.39, "HSE06": 4.17, "DD-PBE0": 3.86, "HISS": 3.98, "HSE06, relaxed": 4.12}, "standard_deviation": {"r²SCAN": 0.28, "HSE06": 0.3, "DD-PBE0": 0.3, "HISS": 0.32, "HSE06, relaxed": 0.3}, "least": {"r²SCAN": 3.69, "HSE06": 3.4, "DD-PBE0": 3.09, "HISS": 3.21, "HSE06, relaxed": 3.36}, "most": {"r²SCAN": 4.77, "HSE06": 4.54, "DD-PBE0": 4.24, "HISS": 4.32, "HSE06, relaxed": 4.51}}, "the energy of filling the same site's vacancy from ½N₂, from charge 0 to −1, with electrons at the conduction edge, in eV": {"sites": 12, "mean": {"r²SCAN": 1.27, "HSE06": 1.27, "DD-PBE0": 0.93, "HISS": 0.67, "HSE06, relaxed": 1.23}, "standard_deviation": {"r²SCAN": 0.3, "HSE06": 0.35, "DD-PBE0": 0.36, "HISS": 0.47, "HSE06, relaxed": 0.35}, "least": {"r²SCAN": 0.88, "HSE06": 0.84, "DD-PBE0": 0.5, "HISS": 0.08, "HSE06, relaxed": 0.8}, "most": {"r²SCAN": 1.93, "HSE06": 1.98, "DD-PBE0": 1.64, "HISS": 1.51, "HSE06, relaxed": 1.94}}, "the energy of filling the same site's vacancy from ½N₂, from charge +2 to −1, with electrons at the conduction edge, in eV": {"sites": 12, "mean": {"r²SCAN": 1.84, "HSE06": 1.43, "DD-PBE0": 0.45, "HISS": 0.2, "HSE06, relaxed": 1.32}, "standard_deviation": {"r²SCAN": 0.48, "HSE06": 0.59, "DD-PBE0": 0.6, "HISS": 0.78, "HSE06, relaxed": 0.59}, "least": {"r²SCAN": 1.2, "HSE06": 0.62, "DD-PBE0": -0.37, "HISS": -0.97, "HSE06, relaxed": 0.53}}}